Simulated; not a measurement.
{"formula": "CsCaTaS4", "space_group": "P2_1/m", "property": "electric field gradients and quadrupole couplings", "method": {"name": "r²SCAN+rVV10", "program": "dft", "known_error": "In our tests on 74 crystals, 83 quadrupole couplings of various elements lay typically 10% from the measured ones, and within 25% four times in five, though small ones can be far off."}, "notes": ["The gradients are for atoms at rest. Vzz is the tensor's principal value of largest size. A coupling is the size of eQVzz/h, for the isotope's tabulated quadrupole moment Q (Stone, IAEA, INDC(NDS)-0833, 2021). A site's number counts its element's sites in the structure's order.", "Spin–orbit coupling is left out, which can move the gradients at and beside Ta. In our tests it moved some heavy elements' by next to nothing, and Bi's in Bi₂Se₃ by over half.", "The remaining notes are on the crystal's structure and ground state.", "The gap in r²SCAN+rVV10 is typically 20 to 30% too narrow, by our tests."], "caution": "Some of these results are doubtful; see the notes after them.", "values": {"sites": {"Cs": {"Vzz_1e21_V_per_m2": -5.08, "asymmetry": 0.83, "isotope": "133Cs", "quadrupole_coupling_size_MHz": 0.421, "highest_NQR_line_MHz": 0.084}, "Ca": {"Vzz_1e21_V_per_m2": 1.95, "asymmetry": 0.53, "isotope": "43Ca", "quadrupole_coupling_size_MHz": 1.93, "highest_NQR_line_MHz": 0.401}, "Ta": {"Vzz_1e21_V_per_m2": -10.3, "asymmetry": 0.67, "isotope": "181Ta", "quadrupole_coupling_size_MHz": 793, "highest_NQR_line_MHz": 162}, "S1": {"Vzz_1e21_V_per_m2": 1.82, "asymmetry": 0.33, "Vzz_axis": "at 83° to its shortest bond (to Ta)", "isotope": "33S", "quadrupole_coupling_size_MHz": 3.05, "highest_NQR_line_MHz": 1.55}, "S2": {"Vzz_1e21_V_per_m2": -1.72, "asymmetry": 0.19, "Vzz_axis": "towards a neighbouring Ta", "isotope": "33S", "quadrupole_coupling_size_MHz": 2.89, "highest_NQR_line_MHz": 1.45}, "S3": {"Vzz_1e21_V_per_m2": -1.05, "asymmetry": 0.97, "Vzz_axis": "towards a neighbouring Ta", "isotope": "33S", "quadrupole_coupling_size_MHz": 1.76, "highest_NQR_line_MHz": 1.01}}}, "structure": {"cell": {"a": 6.703, "b": 6.925, "c": 9.421, "beta": 108.53}, "sites": [["Cs", "2e", 0.2353, 0.25, 0.4392], ["Ca", "2e", 0.2765, 0.25, 0.9538], ["Ta", "2e", 0.7198, 0.25, 0.8341], ["S", "2e", 0.9181, 0.25, 0.6784], ["S", "2e", 0.9328, 0.25, 0.0725], ["S", "4f", 0.5043, 0.0056, 0.2027]], "relaxed_in": "r²SCAN+rVV10", "starting_structure": "a calculated one from the Alexandria database"}, "ground_state": {"method": "r²SCAN+rVV10", "program": "dft", "energy_above_hull_meV_per_atom": 41, "magnetic_order": "none"}, "notes_on_the_results": {"notes": ["By Löwdin's projections, S1's p orbital along the axis of Vzz holds 1.57 electrons, and the two across it 1.55 each on average; S2's p orbital along the axis of Vzz holds 1.48 electrons, and the two across it 1.58 each on average; S3's p orbital along the axis of Vzz holds 1.50 electrons, and the two across it 1.58 each on average. These counts move charge from anions to cations, so they compare only between sites with like neighbours, and to about 0.03 electron. In our tests an imbalance of under 0.2 electron followed the gradient poorly.", "Where the asymmetry is near 1, Vzz's sign and axis say little."]}, "run_times": {"this_property": ["r²SCAN+rVV10 single point with electric field gradients (14 atoms, 96 k-points): 17 s on 16 vCPUs (Intel Xeon).", "r²SCAN+rVV10 single point (14 atoms, 96 k-points): 32 s on 16 vCPUs (Intel Xeon).", "Together these used 13 vCPU-minutes."]}}